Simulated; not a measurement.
{"formula": "BaCoRuP2", "space_group": "I-4m2", "property": "Mössbauer parameters", "of": {"nucleus": "99Ru"}, "method": {"name": "r²SCAN", "program": "dft", "known_error": "In our tests its isomer shifts missed 11 measured ones by 0.06 mm/s on average, of a range of 1.9."}, "notes": ["The parameters are for atoms at rest. Velocities are for the γ ray of 89.4 keV. The coupling is eQVzz, for the excited level's tabulated quadrupole moment Q of +231 mb (Stone, IAEA, INDC(NDS)-0833, 2021).", "The isomer shift is against Ru metal, from the density at the nucleus by a straight line that is fitted to the measured shifts of 11 sites. Four of those are complex ions, which we calculated in salts of our own choice. We haven't compared this nucleus's calculated couplings with measured ones.", "The remaining notes are on the crystal's structure and ground state.", "r²SCAN puts the magnetic metals Cr, Fe and Co too low in energy beside many of their compounds, so one that has been made can seem unstable, most of all where that element is among its competing phases."], "structure": {"cell": {"a": 3.857, "c": 12.657}, "sites": [["Ba", "2a", 0, 0, 0], ["Co", "2c", 0, 0.5, 0.25], ["Ru", "2d", 0, 0.5, 0.75], ["P", "4e", 0, 0, 0.3436]], "relaxed_in": "r²SCAN", "starting_structure": "a calculated one, made by putting other elements into a structure from the Materials Project or the Crystallography Open Database and relaxing it with the learned potential PET-OMat"}, "values": {"sites": {"Ru": {"isomer_shift_mm_per_s": -0.24, "quadrupole_coupling_mm_per_s": 0.21, "Vzz_1e21_V_per_m2": 2.66, "asymmetry": 0, "Vzz_axis": "along c"}}}, "ground_state": {"method": "r²SCAN", "program": "dft", "energy_above_hull_meV_per_atom": 6, "magnetic_order": "none"}, "notes_on_the_results": {"notes": ["By Löwdin's projections, Ru's d orbitals hold 7.47 electrons, and dxy + dx²−y² − (dxz + dyz)/2 − dz² is −0.23, with z along the axis of Vzz. These counts move charge from anions to cations, so they compare only between sites with like neighbours, and to about 0.03 electron. A positive imbalance makes Vzz more positive, but uneven p orbitals, which aren't counted, often outweigh it."]}, "run_times": {"this_property": ["r²SCAN single point with electric field gradients, 2 runs (5 atoms): 27 s (1,944 k-points) and 47 s (3,969 k-points) on 4 vCPUs (AMD EPYC).", "r²SCAN single point (5 atoms, 972 k-points): 20 s on 4 vCPUs (AMD EPYC).", "Together these used 6.3 vCPU-minutes."]}}